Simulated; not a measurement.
{"formula": "NaPu(PO4)2", "space_group": "C2/m", "property": "refractive index and optical absorption", "method": {"name": "r²SCAN by independent particles, moved to HSE06's gap, without excitons, local fields, phonons or spin–orbit coupling", "program": "dft", "known_error": "We have no test on magnets, and in our tests on 54 other crystals with direct gaps over 1.2 eV, it missed the refractive index measured below the gap by 3% on average."}, "notes": ["Spin–orbit coupling, which is left out, splits a partly filled f shell, and may change the gap and this spectrum markedly.", "The onsets share the error of HSE06's gap. We have no test on such magnets, and in our tests on four magnetic dioxides of actinides HSE06 missed the measured gap by 0.3 eV on average.", "The remaining notes are on the crystal's structure and ground state.", "A partly filled 5f shell has several states in r²SCAN, and a calculation can end in one that is up to 0.1 eV per atom above the lowest, with another gap and another ranking of the magnetic orders.", "r²SCAN puts the filled 5f levels of plutonium too high and the empty ones too low, so the real gap may be much wider than r²SCAN's, as it was by 1.5 to 2 eV in our tests of three dioxides.", "r²SCAN can choose the wrong magnetic order, or give one to a crystal that really has none."], "caution": "Some of these results are doubtful; see the notes after them.", "structure": {"cell": {"a": 8.4, "b": 5.52, "c": 7.456, "beta": 91.62}, "sites": [["Na", "2a", 0, 0, 0], ["Pu", "2c", 0, 0, 0.5], ["P", "4i", 0.3494, 0, 0.2712], ["O", "4i", 0.245, 0, 0.4431], ["O", "4i", 0.2572, 0, 0.1002], ["O", "8j", 0.041, 0.2719, 0.7055]], "relaxed_in": "r²SCAN", "starting_structure": "a calculated one from the Alexandria database"}, "values": {"refractive_index_at_long_wavelengths": 1.93, "electronic_permittivity": 3.73, "refractive_index_at_589_nm": 2.22, "refractive_index_at_589_nm_by_polarisation": {"at 36° from c": 2.06, "at 44° from a": 2.17, "at 29° from b": 2.43}, "birefringence_at_long_wavelengths": 0.081, "birefringence_at_589_nm": 0.366, "abbe_number": null, "onset_of_direct_absorption_at_1_per_μm_eV": 2.04, "onset_above_band_gap_eV": 0.14, "onset_of_direct_absorption_at_10_per_μm_eV": 2.73, "direct_absorption_at_589_nm_per_μm": 4.7, "efficiency_of_an_ideal_solar_cell_0.5_μm_thick_by_direct_absorption_percent": 19.6}, "ground_state": {"method": "r²SCAN", "program": "dft", "energy_above_hull_meV_per_atom": 86, "magnetic_order": "ferromagnetic", "kind_of_order_is_decided_in_this_method": false}, "notes_on_the_results": {"notes": ["Every transition is moved up by 1.10 eV, which makes the least direct gap 2.03 eV, as in HSE06. The band gap in HSE06 is 1.90 eV, and without phonons nothing is absorbed between the two.", "The transition across r²SCAN's least direct gap, at Γ, is forbidden or nearly so: its Kane energy 2|p|²/m is under 0.01 eV. No transition at that point up to 3.0 eV higher has a mean Kane energy of 1 eV.", "Some polarisation reaches 1 per μm at 2.03 eV, and at 2.34 eV all of them do, a spread of 0.31 eV. The first polarisation lies at 42° from c and the last at 11° from a, 87° apart.", "Up to 9 eV, the mean ε₂, smoothed by 0.1 eV, has 5 peaks, of which the lowest in energy and the most prominent are 3.3 at 3.3 eV, 2.1 at 4.4 eV, 2.1 at 5.0 eV and 1.8 at 8.7 eV.", "Light of 589 nm lies above the direct gap, so the index there is the real part of a complex one, which we haven't tested and which can change fast with the wavelength. The mean index rises by 0.1254 from 656 to 486 nm, for an Abbe number of 9.6, which doesn't count, since the crystal absorbs at or near those wavelengths.", "Sunlight (AM1.5G) offers 17.0 mA/cm² above the band gap of 1.90 eV, of which a film 500 nm thick on a mirror, with no reflection at its front, absorbs 13.4 by direct transitions. With only the radiative loss of a perfect absorber with that gap, a film's efficiency would be 19.6%. That is as uncertain as the absorption near the edge.", "The shift exceeds the gap that it corrects, so the strength of the absorption near the edge is uncertain. Where that absorption is strong, the index is uncertain too, even at long wavelengths. In a magnet one shift for all transitions is crude, and those within an ion's own shell, which colour many such crystals, are missing. Its magnetic order, with its orbitals, has less symmetry than the given structure, and so adds to any difference between polarisations. Domains, or warmth, would average that part out. Local fields, which are strong in a molecule or a molecular ion, would lower the index most along its bonds, and can halve the birefringence. With Pu, spin–orbit coupling could lower the edge by anything from almost nothing to about 1.2 eV, and no value from this spectrum is corrected for that. If p, d or f levels of Pu form a band edge, spin–orbit coupling mixes them, which can brighten a weak or forbidden transition, though not one that parity forbids, and can shrink the spread between polarisations. r²SCAN misplaces the f levels of Pu, so the transitions from or to them are unreliable.", "The remaining notes are on the crystal's structure and ground state.", "The ground state's moments on plutonium are the spins alone, without the orbital moments that spin–orbit coupling brings. The real moments on plutonium, and their order, may be quite different, or they may vanish.", "The magnetic order is undecided, since an order that lay near or below parallel spins in rougher runs has no final run on this structure.", "A distortion to a lower symmetry strains the crystal by up to 0.7% and shifts atoms by up to 0.06 Å, which is averaged out in the structure that is given."]}, "run_times": {"this_property": ["HSE06 single point with band energies, 2 runs (12 atoms, 48 k-points, bands at 7 k-points, spin-polarised): 4.6 to 7.1 min each on 16 vCPUs (Intel Xeon).", "PBEsol+U single point, 2 runs (12 atoms, 18 k-points, spin-polarised): 14 to 79 s each on 4 vCPUs (Intel Xeon).", "PBEsol+U search for the lowest filling of the orbitals (12 atoms, 18 k-points, spin-polarised, light settings): 90 s on 4 vCPUs (Intel Xeon).", "r²SCAN single point with independent-particle optics, 2 runs (12 atoms, 252 k-points, spin-polarised): 1.9 min (1 k-point for the optics, 29 empty bands) and 2.6 min (50 empty bands, k·p interpolation between the k-points) on 16 vCPUs.", "Together these used 4.5 vCPU-hours."]}}